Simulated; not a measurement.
{"formula": "Mn2(SO4)3", "space_group": "R-3", "property": "Bader charges", "method": {"name": "r²SCAN+U (U = 1.7 eV on Mn), with Bader's analysis of the density", "program": "our DFT code", "known_error": "In our tests on over 100 crystals, our DFT code's and VASP's mean charges of an element differed by 0.01 e in the median, and by about 0.3 e at most, in perchlorates, where our DFT code's match a calculation with all the electrons."}, "notes": ["Sites are numbered by element in the order of the structure's list, and are given only where an element's atoms differ by 0.05 e or more.", "A Bader charge is not an oxidation state: in a salt it's usually smaller, and in an alloy it also counts how the atoms share the space.", "Our own script averages the atoms' charges, and gives any maximum of the density on a bond between two like atoms of a non-metal or metalloid to those atoms.", "The remaining notes are on the crystal's structure and ground state.", "In our tests on oxides of divalent Mn or Ni, the gap in r²SCAN with a U was mostly too narrow, by up to 1.8 eV.", "r²SCAN+U can choose the wrong magnetic order, or give one to a crystal that really has none."], "caution": "The crystal's structure or ground state is in some doubt; see the notes after the results.", "structure": {"cell": {"a": 8.08, "c": 23.14}, "sites": [["Mn", "6c", 0, 0, 0.1441], ["Mn", "6c", 0, 0, 0.3409], ["S", "18f", 0.0157, 0.303, 0.2535], ["O", "18f", 0.0481, 0.2323, 0.1995], ["O", "18f", 0.052, 0.8255, 0.0853], ["O", "18f", 0.0848, 0.8605, 0.7036], ["O", "18f", 0.0971, 0.8745, 0.3899]], "relaxed_in": "r²SCAN+U (U = 1.7 eV on Mn)", "starting_structure": "a calculated one from the Alexandria database"}, "values": {"mean_charges_e": {"Mn": 1.9, "S": 4.1, "O": -1.34}, "charges_of_unlike_sites_e": {"Mn1": 1.7, "Mn2": 2.1, "O1": -1.41, "O2": -1.38, "O3": -1.27, "O4": -1.31}, "mean_basin_volumes_Å3": {"Mn": 8.4, "S": 3.5, "O": 15.1}}, "ground_state": {"method": "r²SCAN+U", "program": "our DFT code", "energy_above_hull_meV_per_atom": 14, "magnetic_order": "antiferromagnetic"}, "notes_on_the_results": {"notes": ["The basins leave out 5% of the cell, where the density is under 0.001 electrons per bohr³.", "The remaining notes are on the crystal's structure and ground state.", "The crystal lies 14 meV per atom above another structure of this formula, one from the Materials Project in space group P2_1/c."]}, "run_times": {"this_property": ["Our DFT code, r²SCAN+U single point with Bader charges (34 atoms, 98 k-points, spin-polarised): 69 s on 16 vCPUs (AMD EPYC)."]}}